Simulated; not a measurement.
{"formula": "K4NaU3O12", "space_group": "Im-3m", "property": "magnetic ground state among collinear orders", "method": {"name": "r²SCAN", "program": "dft", "known_error": "On oxides and halides that come out as metals without a U in our tests, it told rightly whether a magnet has a net moment or is an antiferromagnet in 25 of 44, and gave moments to 32 of 38 that have no magnetic order. Its competing phases and elements may have used any of our builds. Put on one zero, their energies agreed within 0.13 meV per atom in nine of ten, but about one magnetic run in fifty ended in another state."}, "notes": ["The moments are spins alone, and a site's is that within a sphere whose radius is about 0.4 of its atom's shortest bond.", "A label such as O1 counts that element's sites, in the structure's order.", "The values with spin–orbit coupling rest on a further run, with no atom moved and the spins started along c. All the others leave it out.", "Without a U, r²SCAN can turn an insulating oxide or halide with moments into a metal.", "r²SCAN can give a metal moments that are too large, or that the real one lacks, and can choose the wrong order."], "caution": "Some of these results are doubtful; see the notes after them.", "values": {"magnetic_order": "ferromagnetic", "kind_of_order_is_decided_in_this_method": false, "net_moment_μB_per_formula_unit": 1.0, "magnetisation_T": 0.036, "site_moments_μB": {"U": 0.03, "O1": 0.08, "O2": 0.06}, "spin_polarisation_at_fermi_level_percent": -95, "whole_band_gap_of_the_insulating_spin_eV": 2.5, "with_spin_orbit": {"net_spin_moment_μB_per_formula_unit": 0.0}, "without_it_on_the_same_k_points": {"net_spin_moment_μB_per_formula_unit": 1.0}, "list_of_orders": [{"order": "parallel spins", "energy_meV_per_magnetic_atom": 0}, {"order": "no moments", "energy_meV_per_magnetic_atom": 3.4}]}, "structure": {"cell": {"a": 8.639}, "sites": [["K", "8c", 0.25, 0.25, 0.25], ["Na", "2a", 0, 0, 0], ["U", "6b", 0, 0.5, 0.5], ["O", "12d", 0.25, 0, 0.5], ["O", "12e", 0.2801, 0, 0]], "relaxed_in": "r²SCAN", "starting_structure": "a calculated one from the Alexandria database"}, "ground_state": {"method": "r²SCAN", "program": "dft", "energy_above_hull_meV_per_atom": 24}, "notes_on_the_results": {"notes": ["By their coarse meshes of k-points, the list's energies can be several meV off.", "The polarisation is averaged over about 0.1 eV, and is negative since it favours the minority spin.", "The magnetic order is undecided, since the lowest states are too close to rank with confidence. One of them has no moments, and the values are for another.", "No state is clearly lower than this one, of those found from seven collinear starts. The list's distances and energies, per O, are from rougher runs with fewer k-points, on the structure relaxed from parallel spins. With the full k-points, and relaxed only where that promised a gain, the best other state lies 3.4 meV per O higher. One rougher run, whose opposed spins are slight within the atomic spheres, ended 1.1 meV per O above parallel spins, and isn't counted among the other states.", "The ground state's Fermi level lies less than 0.1 eV below a gap of about 2.3 eV, with 1 hole between them for every 20 atoms. A functional without exact exchange, or a high symmetry, can spread out a carrier that the real crystal traps. It is a half-metal, with its gap in the majority spin.", "Its states at the Fermi level have no value with spin–orbit coupling, since the ground state and the further runs with it and without it don't all have the same net moment, which may or may not be the coupling's doing.", "The moments vanish in a run with spin–orbit coupling, so the magnetic order that is given may exist only without it."]}}